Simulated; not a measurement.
{"formula": "NdB3O6", "space_group": "C2/c", "property": "band gap under pressure", "method": {"name": "r²SCAN, from cells of slightly less and more volume with the shape and atoms relaxed, at 0 K", "program": "our DFT code", "known_error": "In our tests of r²SCAN on nine mostly stiff crystals without moments, the gap's dE/d ln V was on average 1.0 eV from the measured one and its dE/dP 7 meV per GPa, though a soft crystal's error per GPa can be many times that; none of those tests used our PAW files with 4f in the core."}, "notes": ["With 4f held in the core, the band edges are those of the other electrons, and the real crystal may have a 4f level between them.", "The remaining notes are on the crystal's structure and ground state.", "A real form can lie above another if it is made at high pressure or temperature. DFT can also misrank two forms, as r²SCAN puts rutile above anatase, and hcp Co above bcc.", "Nd is calculated as trivalent, with its 4f electrons held in the core, so their moment and levels are left out. Its PAW file is pslibrary's, regenerated with an added f projector that was set by agreement with VASP.", "The gap in r²SCAN is usually too narrow, but the 4f levels that are left out, above all Pr's and Tb's, can really lie inside a wide gap, and make the real one narrower still."], "caution": "Some of these results are doubtful; see the notes after them.", "values": {"gap_slope_with_pressure_meV_per_GPa": null, "gap_slope_with_log_volume_eV": null, "least_direct_gap_slope_with_log_volume_eV": -5.88, "hydrostatic_bulk_modulus_GPa": 127}, "structure": {"cell": {"a": 9.8, "b": 8.102, "c": 6.37, "beta": 126.56}, "sites": [["Nd", "4e", 0, 0.1984, 0.25], ["B", "4e", 0, 0.7791, 0.25], ["B", "8f", 0.2254, 0.433, 0.0839], ["O", "8f", 0.1022, 0.3123, 0.9926], ["O", "8f", 0.1056, 0.1118, 0.712], ["O", "8f", 0.2006, 0.4121, 0.5009]], "relaxed_in": "r²SCAN", "starting_structure": "a measured one from the Crystallography Open Database"}, "ground_state": {"method": "r²SCAN", "program": "our DFT code", "energy_above_hull_meV_per_atom": 11, "band_gap_eV": 6.23, "magnetic_order_without_4f_moments": "none"}, "notes_on_the_results": {"notes": ["With 2% less and more volume (steps of 0.02 in ln V), and the shape and atoms relaxed, the pressure changes by +2.68 and −2.39 GPa, which is a bulk modulus of 127 GPa. Each 1% of volume changes a by 0.47%, b by 0.28% and c by 0.52%, and the angles too.", "The r²SCAN gap changes by +98 meV when squeezed and by −114 meV when stretched. Those make no single slope, as the bottom of the conduction bands moves to another k-point when squeezed. The squeezed side alone gives a dE/d ln V of −4.88 eV and the stretched side −5.69, and neither counts as a result.", "The least direct gap changes by +115 meV when squeezed and by −120 meV when stretched, so its dE/d ln V is −5.88 eV and its dE/dP is 46.3 meV per GPa.", "The remaining notes are on the crystal's structure and ground state.", "The crystal lies 11 meV per atom above another structure of this formula, one from the Materials Project in space group Pnma."]}, "run_times": {"this_property": ["Our DFT code, r²SCAN relaxation in a fixed cell, 9 runs (20 atoms, 6×6×6 k-mesh): from 15 s (3 steps) to 33 s (6 steps) on 16 vCPUs (AMD EPYC), summing to 3.4 min.", "Our DFT code, r²SCAN single point with band energies, 3 runs (20 atoms): from 7 s (45 k-points, bands at 62 k-points) to 8 s (48 k-points, bands at 64 k-points) on 16 vCPUs (AMD EPYC), summing to 23 s.", "Together these used 61 vCPU-minutes."]}}